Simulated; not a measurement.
{"formula": "BaThBr6", "space_group": "Pmma", "property": "band gap under pressure", "method": {"name": "r²SCAN+rVV10, from cells of slightly less and more volume with the shape and atoms relaxed, at 0 K", "program": "dft", "known_error": "In our tests of r²SCAN on nine mostly stiff crystals without moments, the gap's dE/d ln V was on average 1.0 eV from the measured one and its dE/dP 7 meV per GPa, though a soft crystal's error per GPa can be many times that."}, "notes": ["Its molecules, chains or layers are only weakly bound to one another, so the modulus, and any slope per GPa, is rough.", "The slopes leave out spin–orbit coupling, which can change them.", "The remaining notes are on the crystal's structure and ground state.", "The gap of a halide in r²SCAN+rVV10 is typically 25 to 35% too narrow, by our tests.", "With spin–orbit coupling a gap in r²SCAN+rVV10 is usually too narrow, so it needn't be nearer the real one than the gap without."], "caution": "Some of these results are doubtful; see the notes after them.", "values": {"gap_slope_with_pressure_meV_per_GPa": 10.4, "gap_slope_with_log_volume_eV": -0.29, "least_direct_gap_slope_with_log_volume_eV": -0.75, "hydrostatic_bulk_modulus_GPa": 27.8}, "structure": {"cell": {"a": 9.434, "b": 4.545, "c": 11.584}, "sites": [["Ba", "2e", 0.25, 0, 0.2472], ["Th", "2f", 0.25, 0.5, 0.7682], ["Br", "2e", 0.25, 0, 0.5899], ["Br", "2f", 0.25, 0.5, 0.0405], ["Br", "4i", 0.0717, 0, 0.8622], ["Br", "4j", 0.0366, 0.5, 0.3497]], "relaxed_in": "r²SCAN+rVV10", "starting_structure": "a calculated one from the Materials Project"}, "ground_state": {"method": "r²SCAN+rVV10", "program": "dft", "energy_above_hull_meV_per_atom": 45, "band_gap_eV": 2.97, "band_gap_with_spin_orbit_eV": 2.8, "magnetic_order": "none"}, "notes_on_the_results": {"notes": ["With 2% less and more volume (steps of 0.02 in ln V), and the shape and atoms relaxed, the pressure changes by +0.62 and −0.49 GPa, which is a bulk modulus of 27.8 GPa. Each 1% of volume changes a by 0.25%, b by 0.06% and c by 0.68%.", "The r²SCAN+rVV10 gap changes by +8 meV when squeezed and by −3 meV when stretched, so dE/d ln V is −0.29 eV and dE/dP is 10.4 meV per GPa. The two sides differ, so that slope is rough.", "The least direct gap changes by +17 meV when squeezed and by −13 meV when stretched, so its dE/d ln V is −0.75 eV and its dE/dP is 27.1 meV per GPa.", "A slope of under 1 eV in the volume is within the method's error, so even its sign is unsure."]}, "run_times": {"this_property": ["r²SCAN+rVV10 relaxation in a fixed cell, 8 runs (16 atoms, 84 k-points): from 11 s (1 step) to 36 s (4 steps) on 16 vCPUs, summing to 3.0 min.", "r²SCAN+rVV10 single point with band energies, 3 runs (16 atoms, bands at 25 k-points): from 8 s (20 k-points) to 10 s (24 k-points) on 16 vCPUs (AMD EPYC), summing to 27 s.", "Together these used 56 vCPU-minutes."]}}